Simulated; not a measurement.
{"formula": "MnSc2TeO8", "space_group": "Cmmm", "property": "magnetic ground state among collinear orders", "method": {"name": "r²SCAN+U (U = 1.7 eV on Mn)", "program": "dft", "known_error": "On oxides and halides with a U in our tests, it told rightly whether a magnet has a net moment or is an antiferromagnet in 158 of 184, missed measured ordered moments by 0.3 μB on average, and gave an order to 10 of 11 that really have none. Its competing phases and elements may have used one too. Put on one zero, their energies agreed within 0.13 meV per atom in nine of ten, but about one magnetic run in fifty ended in another state."}, "notes": ["The moments are spins alone, and a site's is that within a sphere whose radius is about 0.4 of its atom's shortest bond.", "A label such as O3 counts that element's sites, in the structure's order.", "The values with spin–orbit coupling rest on a further run, with no atom moved and the spins started along c. All the others leave it out.", "In our tests on oxides, the gap in r²SCAN with a U missed measured ones by 0.5 eV on average, and was about as often too wide as too narrow."], "caution": "Some of these results are doubtful; see the notes after them.", "structure": {"cell": {"a": 6.496, "b": 6.805, "c": 6.109}, "sites": [["Mn", "2a", 0, 0, 0], ["Sc", "4l", 0, 0.5, 0.2407], ["Te", "2d", 0, 0, 0.5], ["O", "4g", 0.2872, 0, 0], ["O", "4h", 0.2918, 0, 0.5], ["O", "8n", 0, 0.1818, 0.2528]], "relaxed_in": "r²SCAN+U (U = 1.7 eV on Mn)", "starting_structure": "a calculated one from the Alexandria database"}, "values": {"magnetic_order": "antiferromagnetic", "kind_of_order_is_decided_in_this_method": true, "net_moment_μB_per_formula_unit": 0.0, "site_moments_μB": {"Mn": [2.64, -2.64], "O3": [0.04, -0.04]}, "with_spin_orbit": {"sizes_of_spin_moments_μB": {"Mn": 2.64}}, "without_it_on_the_same_k_points": {"sizes_of_spin_moments_μB": {"Mn": 2.64}}, "list_of_orders": [{"order": "the ground state's order (spins opposed in half of the Mn–Mn pairs at 4.70 Å and none at 6.11 Å)", "energy_meV_per_magnetic_atom": -2.4}, {"order": "spins opposed in all of the Mn–Mn pairs at 4.70 Å and none at 6.11 Å", "energy_meV_per_magnetic_atom": -1.4}, {"order": "spins opposed in half of the Mn–Mn pairs at 4.70 Å and all at 6.11 Å", "energy_meV_per_magnetic_atom": -1.4}, {"order": "spins opposed in all of the Mn–Mn pairs at 4.70 Å and all at 6.11 Å", "energy_meV_per_magnetic_atom": -0.9}, {"order": "parallel spins", "energy_meV_per_magnetic_atom": 0}]}, "ground_state": {"method": "r²SCAN+U", "program": "dft", "energy_above_hull_meV_per_atom": 66}, "notes_on_the_results": {"notes": ["By their coarse meshes of k-points, the list's energies can be several meV off.", "Spins are opposed in half of the Mn–Mn pairs at 4.70 Å and in none at 6.11 Å. The spins form alternating (110) layers, 4.7 Å apart.", "This is the lowest state found from seven collinear starts. The list's distances and energies, per Mn, are from rougher runs with fewer k-points, on the structure relaxed from parallel spins. With the full k-points, and relaxed only where that promised a gain, this state lies 2.4 meV per Mn below parallel spins. Relaxing this order promised next to no gain, so its structure is the one to which the parallel start relaxed. The list leaves out further states, from 0.0 up."]}}